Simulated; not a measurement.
{"formula": "K3U2VTe6", "space_group": "C2/m", "property": "magnetic ground state among collinear orders", "method": {"name": "r²SCAN+rVV10", "program": "dft", "known_error": "On compounds of Ce, Yb and the actinides in our tests, it told rightly whether a magnet has a net moment or is an antiferromagnet in 29 of 41, and gave moments to 30 of 43 that have no magnetic order. Its competing phases and elements may have used any of our builds. Put on one zero, their energies agreed within 0.13 meV per atom in nine of ten, but about one magnetic run in fifty ended in another state."}, "notes": ["The moments are spins alone, and a site's is that within a sphere whose radius is about 0.4 of its atom's shortest bond.", "A label such as Te1 counts that element's sites, in the structure's order.", "The values with spin–orbit coupling rest on a further run, with no atom moved and the spins started along c. All the others leave it out. A small change in an actinide's spin doesn't show that the coupling matters little.", "A partly filled 5f shell has several states in r²SCAN, and a calculation can end in one that is up to 0.1 eV per atom above the lowest, with another gap and another ranking of the magnetic orders.", "The moments on uranium are the spins alone, without the orbital moment, which opposes the spin and is usually as large or larger. The real moments on uranium, and their order, may be quite different, or they may vanish."], "caution": "Some of these results are doubtful; see the notes after them.", "structure": {"cell": {"a": 7.725, "b": 13.135, "c": 8.504, "beta": 107.42}, "sites": [["K", "2a", 0, 0, 0], ["K", "4g", 0, 0.3284, 0], ["U", "4h", 0, 0.1674, 0.5], ["V", "2d", 0, 0.5, 0.5], ["Te", "4i", 0.2517, 0, 0.7071], ["Te", "8j", 0.2264, 0.342, 0.708]], "relaxed_in": "r²SCAN+rVV10", "starting_structure": "a calculated one from the Alexandria database"}, "values": {"magnetic_order": "ferromagnetic", "kind_of_order_is_decided_in_this_method": false, "net_moment_μB_per_formula_unit": 8.0, "magnetisation_T": 0.23, "site_moments_μB": {"U": 2.53, "V": 2.63, "Te1": -0.07, "Te2": -0.06}, "with_spin_orbit": {"sizes_of_spin_moments_μB": {"U": 2.38, "V": 2.64}, "net_spin_moment_μB_per_formula_unit": 7.79}, "without_it_on_the_same_k_points": {"sizes_of_spin_moments_μB": {"U": 2.53, "V": 2.63}, "net_spin_moment_μB_per_formula_unit": 8.0}, "list_of_orders": [{"order": "parallel spins", "energy_meV_per_magnetic_atom": 0}, {"order": "spins opposed in none of the U–V pairs at 4.37 Å, none of the U–U pairs at 4.40 Å and half at 8.50 Å", "energy_meV_per_magnetic_atom": 19.1}, {"order": "spins opposed in none of the U–V pairs at 4.37 Å, none of the U–U pairs at 4.40 Å and all at 8.50 Å", "energy_meV_per_magnetic_atom": 19.1}, {"order": "spins opposed in all of the U–V pairs at 4.37 Å, none of the U–U pairs at 4.40 Å and none at 8.50 Å", "energy_meV_per_magnetic_atom": 31}, {"order": "U opposed to V (spins opposed in all of the U–V pairs at 4.37 Å, none of the U–U pairs at 4.40 Å and none at 8.50 Å)", "energy_meV_per_magnetic_atom": 50}]}, "ground_state": {"method": "r²SCAN+rVV10", "program": "dft", "energy_above_hull_meV_per_atom": 11}, "notes_on_the_results": {"notes": ["A run with spin–orbit coupling can settle in several states, so it was started both afresh and from the saved density of a run without the coupling. The start from the density gives the values with the coupling, since it ended 21 meV per uranium atom below the fresh start, which had a gap of 0.19 eV. These starts can't rule out a still lower state. Each run that read the density was on the DFT code, and its time includes a repeat of the run that saved it.", "By their coarse meshes of k-points, the list's energies can be several meV off.", "The magnetic order is undecided, since the lowest states are too close to rank with confidence. One of them has opposed spins and no net moment, and the values are for another.", "This is the lowest state found from 12 collinear starts. The list's distances and energies, per U or V atom, are from rougher runs with fewer k-points, on the structure relaxed from parallel spins. With the full k-points, the best other state (spins opposed in none of the U–V pairs at 4.37 Å, none of U–U at 4.40 Å and all at 8.50 Å) lies 0.1 meV per U or V atom higher. The list leaves out further states, from +32 up.", "Calculated moments can open a gap as narrow as this crystal's in one that is really a metal, as r²SCAN's do in TaSe₂, though a real gap may also be wider."]}}